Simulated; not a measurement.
{"formula": "EuBiO2I", "space_group": "P2_1/m", "property": "effective masses", "method": {"name": "r²SCAN without spin–orbit coupling or phonons, as the bare bands' conductivity masses, averaged over each edge's carriers at 300 K", "program": "The DFT code and BoltzTraP2 26.3.1", "known_error": "We have no test on magnets or on bands as narrow as its holes', whose masses depend strongly on the functional, and whose real carriers often hop as small polarons."}, "notes": ["A carrier's mass is the harmonic mean over directions.", "The distance to the next band is the least at one k-point, among the states within 0.1 eV of the edge.", "A density-of-states mass is that of one band with both spins which would hold as many carriers.", "The moments are held in their order, which a real crystal may have lost at 300 K. Another order, even of nearly the same energy, can halve or double a heavy mass.", "Values are capped at 50 mₑ. A heavier mass is only rough, and the interpolation's noise can make it far too light.", "r²SCAN puts europium's filled 4f states too high, so the holes here may be theirs where a real crystal's aren't.", "Coordinates of k are in the reciprocal axes of the conventional cell.", "The remaining notes are on the crystal's structure and ground state.", "r²SCAN can make the volume of a compound of divalent Eu 5% too small.", "r²SCAN puts europium's filled 4f states too high, so the real gap may be much wider than r²SCAN's.", "With spin–orbit coupling a gap in r²SCAN is usually too narrow, so it needn't be nearer the real one than the gap without.", "r²SCAN can choose the wrong magnetic order, or give one to a crystal that really has none."], "caution": "Some of these results are doubtful; see the notes after them.", "values": {"electron_mass_mₑ": 0.94, "electron_masses_by_direction_mₑ": {"along b": 0.62, "at 12° from [10−1]": 0.76, "at 9° from [101]": 3.9}, "electron_density_of_states_mass_mₑ": 2.3, "effective_density_of_conduction_states_at_300_K_per_cm3": 9e+19, "conduction_bottom_at": "near k = (0.12, 0.37, 0.2)", "distance_to_the_next_conduction_band_of_its_spin_eV": 0.31, "distance_to_the_conduction_bottom_of_the_other_spin_eV": 0.02, "hole_mass_mₑ": 44, "hole_masses_by_direction_mₑ": {"along b": 23, "at 2° from [101]": "over 50", "along [10−1]": "over 50"}, "hole_density_of_states_mass_mₑ": 21, "effective_density_of_valence_states_at_300_K_per_cm3": 2.4e+21, "valence_top_at": "zone-boundary point k = (0, 0.5, 0)", "distance_to_the_next_valence_band_of_its_spin_eV": 0.0, "distance_to_the_valence_top_of_the_other_spin_eV": "over 3"}, "structure": {"cell": {"a": 7.508, "b": 4.252, "c": 7.921, "beta": 104.16}, "sites": [["Eu", "2e", 0.1636, 0.25, 0.4193], ["Bi", "2e", 0.1485, 0.25, 0.9076], ["O", "2e", 0.9745, 0.25, 0.0977], ["O", "2e", 0.9908, 0.25, 0.6463], ["I", "2e", 0.5564, 0.25, 0.2848]], "relaxed_in": "r²SCAN", "starting_structure": "a calculated one from the Open Quantum Materials Database"}, "ground_state": {"method": "r²SCAN", "program": "dft", "energy_above_hull_meV_per_atom": 47, "magnetic_order": "ferromagnetic", "kind_of_order_is_decided_in_this_method": false}, "notes_on_the_results": {"notes": ["Spin–orbit coupling, which is left out, takes much of r²SCAN's gap, so the real masses may be far from these, and even several times lighter.", "Holes, whose edge lies at the zone-boundary point k = (0, 0.5, 0): 22.7 mₑ along b, 74 at 2° from [101] and 99 along [10−1], with a harmonic mean of 44.4. Their density-of-states mass, that of one band with both spins which would hold as many carriers as all their valleys do, is 21.2 mₑ. Two bands of one spin meet at the edge, to within 5 meV. The other spin's edge lies about 3.36 eV lower.", "The gap of these bands, 0.25 eV, is well under HSE06's, 1.68, so their edges may be other states than the real ones, or have other shapes.", "The remaining notes are on the crystal's structure and ground state.", "Another structure of this formula, one built by analogy with a form of SrBiO₂I, in space group Cmcm, lies 22 meV per atom below the crystal.", "Going by its formulas, the lowest mixture of competing phases holds more trivalent Eu than the crystal does. r²SCAN binds that ion too weakly, and so puts the crystal too low against that mixture.", "The magnetic order is undecided, since the lowest states are too close to rank with confidence."]}, "run_times": {"this_property": ["r²SCAN single point with band energies, 7 runs (10 atoms, 256 k-points, spin-polarised): from 11 s (bands at 2 k-points) to 57 s (bands at 320 k-points) on 16 vCPUs, summing to 3.5 min.", "BoltzTraP2, band interpolation and Boltzmann transport (10 atoms, 18 bands, 629 irreducible k-points): 42 s on 4 vCPUs (AMD EPYC).", "Together these used 58 vCPU-minutes."]}}